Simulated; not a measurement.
{"formula": "SrAu6Zn3", "space_group": "P2_1/c", "property": "relaxed structure and formation energy", "method": {"name": "r²SCAN", "program": "dft", "known_error": "On alloys and other crystals with few anions or none in our tests, it missed measured formation enthalpies by 0.05 eV per atom and volumes by 1.5% on average. Its competing phases and elements may have used any of our builds. Put on one zero, their energies agreed within 0.13 meV per atom in nine of ten, but about one magnetic run in fifty ended in another state."}, "notes": ["A learned potential took the relaxation's first steps, and DFT finished it. No distortion of lower symmetry was looked for, except any that an order of spins or orbitals brings, so the crystal may be unstable against one.", "The values with spin–orbit coupling rest on a further run, with no atom moved. All the others leave it out.", "The hull is built from a list of measured and predicted phases of these elements, in the same method. Most of those were relaxed by a learned potential and then loosely by DFT, which in a few left the potential's cell as it was.", "In our tests the cohesive energies of 22 transition metals missed by 0.4 eV per atom on average, and a compound carries its elements' errors in proportion.", "The states at the Fermi level are averaged over about 0.1 eV.", "A label such as Au1 counts that element's sites, in the structure's order.", "The formation energy is relative to fcc Sr (ferromagnetic in r²SCAN, unlike the real metal; the moments lower that metal by about 8 meV per Sr atom), fcc Au and hcp Zn.", "Our list of phases has no other structure of this formula, so none was compared."], "values": {"formation_energy_eV_per_atom": -0.357, "energy_above_hull_meV_per_atom": 53, "cohesive_energy_eV_per_atom": 3.03, "band_gap_eV": 0.0, "states_at_fermi_level_per_eV_per_atom": 0.28, "unenhanced_sommerfeld_coefficient_mJ_per_K2_per_mol_of_atoms": 0.67, "density_g_per_cm3": 12.86, "volume_Å3_per_atom": 18.93, "magnetic_order": "none", "formation_energy_with_spin_orbit_eV_per_atom": -0.361, "band_gap_with_spin_orbit_eV": 0.0, "states_at_fermi_level_with_spin_orbit_per_eV_per_atom": 0.3, "dimensions_of_bonding": 3, "is_polar": false, "nearest_neighbours_Å": {"Au–Zn": 2.56, "Sr–Au": 3.16}, "neighbours": {"Sr": "10 Au at 3.16 to 3.55 Å and 6 Zn (2 at 3.28, 2 at 3.48 and 2 at 3.50 Å)", "Au1": "4 Zn at 2.68 to 2.88 Å, 5 Au at 2.75 to 2.96 Å and 2 Sr at 3.39 and 3.55 Å", "Au2": "3 Zn (1 at 2.56, 1 at 2.62 and 1 at 2.91 Å), 4 Au (1 at 2.75, 2 at 2.83 and 1 at 2.88 Å) and 2 Sr at 3.22 and 3.30 Å", "Au3": "4 Zn (1 at 2.63, 2 at 2.66 and 1 at 3.10 Å), 4 Au (2 at 2.83, 1 at 2.88 and 1 at 2.96 Å) and 1 Sr at 3.16 Å", "Zn1": "8 Au (6 at 2.62 to 2.68 and 2 at 3.10 Å), 2 Zn at 2.82 Å and 2 Sr at 3.50 Å [distorted icosahedron]", "Zn2": "7 Au at 2.56 to 2.91 Å, 1 Zn at 2.82 Å and 2 Sr at 3.28 and 3.48 Å [2 more Au at 3.44 to 3.45 Å]"}, "lowest_mixture_of_other_formulas": [{"formula": "SrAu8Zn4", "space_group": "I4/mmm", "share_of_atoms": 0.78, "formation_energy_eV_per_atom": -0.359, "structure_is_from": "Alexandria"}, {"formula": "Sr2Au6Zn3", "space_group": "R-3c", "share_of_atoms": 0.22, "formation_energy_eV_per_atom": -0.593, "structure_is_from": "the Materials Project"}], "energy_above_that_mixture_meV_per_atom": 53}, "structure": {"cell": {"a": 7.007, "b": 7.108, "c": 8.8, "beta": 120.25}, "sites": [["Sr", "2a", 0, 0, 0], ["Au", "4e", 0.1375, 0.0411, 0.6836], ["Au", "4e", 0.2567, 0.6955, 0.8819], ["Au", "4e", 0.4689, 0.18, 0.2483], ["Zn", "2b", 0.5, 0, 0], ["Zn", "4e", 0.2637, 0.1593, 0.433]], "relaxed_in": "r²SCAN", "before_relaxation": {"source": "a calculated one from the Alexandria database", "space_group": "P2_1/c", "cell": {"a": 7.108, "b": 7.181, "c": 8.953, "beta": 121.11}, "sites": [["Sr", "2a", 0, 0, 0], ["Au", "4e", 0.1384, 0.0491, 0.6821], ["Au", "4e", 0.2526, 0.6994, 0.8726], ["Au", "4e", 0.4731, 0.1698, 0.256], ["Zn", "2b", 0.5, 0, 0], ["Zn", "4e", 0.2687, 0.154, 0.4419]]}}, "notes_on_the_results": {"notes": ["No lower state came from starting with parallel spins.", "Its electrons could fill whole bands, but these overlap the next by at least 0.95 eV."]}, "run_times": {"relaxation_and_ground_state": ["The learned potential PET-MAD, first guess at the structure, which DFT may not use (20 atoms): 9 s on 4 vCPUs (AMD EPYC).", "r²SCAN single point (20 atoms, 24 k-points, spin-polarised): 41 s on 4 vCPUs (Intel Xeon).", "r²SCAN single point, 4 runs (20 atoms): from 23 s (100 k-points, light settings) to 41 s (252 k-points) on 16 vCPUs (Intel Xeon), summing to 1.9 min.", "r²SCAN relaxation, 2 runs (20 atoms): 64 s (120 k-points, 7 steps) and 87 s (252 k-points, 5 steps) on 16 vCPUs (Intel Xeon).", "r²SCAN single point with band energies (20 atoms, 120 k-points, bands at 191 k-points): 58 s on 16 vCPUs (Intel Xeon).", "r²SCAN single point with density of states (20 atoms, 48 k-points, 384-point k-mesh for the density of states): 33 s on 16 vCPUs (Intel Xeon).", "r²SCAN+SOC single point with density of states (20 atoms, 48 k-points, 384-point k-mesh for the density of states): 2.4 min on 16 vCPUs (Intel Xeon).", "Together these used 2.3 vCPU-hours."]}}